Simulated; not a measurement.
{"material": "amorphous SiO₂/largely crystalline HfO₂ with an oxide layer of 75% Dy and 25% Sn", "family": "dipole layers between amorphous silica and largely crystalline hafnia", "design": {"dopant": "Dy", "codopant": "Sn", "share": 25}, "added_cations_1e14_per_cm2": {"Dy": 5.44, "Sn": 1.81}, "method": "Learned potentials made this structure. NEP89 quenched the two films, and PET-MAD relaxed them, and then, with every mass set to 25 u, melted the middle of the stack at 5000 K, held it at 3200 K for 4.5 ps, cooled it to 1400 K in 9 ps and then to 100 K, and relaxed it. r²SCAN in our DFT code at 500 eV (PAW, Γ point, dipole correction) then relaxed it for up to 12 steps, towards 0.12 eV/Å. Atoms tagged 0 stayed where the potentials put them, and those tagged 2 moved as one body. The undoped stacks' and crystalline oxides' values were calculated beforehand in our DFT code, with the same PAW files. A threshold shift is the vacuum step of a blank, which is the same stack with a layer of HfO₂, less this stack's. The learned potential is poor for open 4f shells, so it melted Y in place of Dy, and only the DFT relaxation tells the two apart. There Dy is trivalent, with its 4f electrons held in the core, so their levels are left out of the gap.", "check_against_measurements": "This method missed its check: for six elements, differences between mean shifts were 0.32 V off, where 0.25 was allowed and predicting no change gives 0.44. That supports a large change's direction, and not its size. The other quantities are unchecked. Measured with Dy alone, in other stacks: about −0.25 V from a 1 nm cap, of which an unknown share reached the interface (Van Elshocht et al., Journal of Vacuum Science and Technology B 27, 209, 2009). No measured shift was compared for Sn.", "limits": "There is no silicon channel, gate metal or fixed charge, and the layer was put at the interface by hand. The potentials have no explicit long-range electrostatics. PET-MAD's energies favour large dipoles more than r²SCAN's do, so it probably exaggerates differences between layers. The slab's free faces can set its gap. The melt's height is fixed by an assumed volume for each oxide, which the added thickness mostly repeats.", "note": "This is one small glass. Its step scatters from glass to glass by 0.6 to 1.2 V, depending on the layer, so only the mean of many is a prediction. A state's shares are as our DFT code divides it among the atoms, and another division would give other shares.", "caution": "Some of these results are doubtful; see the notes after them.", "zero_of_the_shifts": "The blank only adds HfO₂ to HfO₂, which should shift nothing, yet its vacuum step lies 0.26 ± 0.05 V from that of the stack with no layer, for an unknown cause. So the zero of these shifts is unsure by about that much, and those from the blank were mostly more negative than the measured ones. This layer's mean shift is negative from the blank and positive from the stack with no layer, so the calculation doesn't show which way it moves a threshold.", "threshold_shift_of_all_cells_V": {"mean": -0.245, "standard_error": 0.073, "cells": 123, "mean_from_the_stack_with_no_layer": 0.01}, "left_out_of_the_mean_because": "the gap was under 0.2 eV", "r2SCAN": {"vacuum_step_hafnia_less_silica_eV": -1.589, "slab_gap_eV": 0.02, "highest_filled_state_shares": {"Si": 0.02, "O": 0.81, "Hf": 0.01, "Dy": 0.01, "Sn": 0.15}, "lowest_empty_state_shares": {"Si": 0.0, "O": 0.95, "Hf": 0.04, "Dy": 0.0, "Sn": 0.01}, "threshold_shift_V": 0.061, "largest_force_left_eV_per_angstrom": 0.06, "dopants": {"Dy": {"effective_coordination_number": 5.49, "oxygen_bond_angstrom": 2.275, "share_of_its_oxygens_on_Si": 0.5, "share_of_its_oxygens_on_Hf": 0.5}, "Sn": {"effective_coordination_number": 3.71, "oxygen_bond_angstrom": 2.078, "share_of_its_oxygens_on_Si": 1.0, "share_of_its_oxygens_on_Hf": 0.0}}, "Si_O_Si_bridges": 39, "oxygens_on_one_Si": 18, "O_O_bonds": 0}, "structure_from_the_learned_potentials": {"cell_angstrom": [10.5, 10.5, 29.0], "elements": "Si O O O O O O O O O Si O Si O O Si Si Si O O O O Si O O O O O Si O O Si O O O Si Si O O O O O O O O Si O Si O O Si Si Si O Si Si Si Si O O Si O O Si O O O Si O O Si O O O Hf Hf Hf O O Hf Hf O O O O Hf O O O Hf O O Hf O O O Hf O O Hf Hf Hf O Hf O O O O Hf O Hf O O O Hf Hf O O O O Hf O Hf O Hf O O O O Hf O O O O O O O Hf O O O O Hf Hf Dy Dy O Dy O Sn O O O Dy Sn O O O O O O O Dy O Dy", "tags": "101111111000101100001001001001001111110001001000101111111000110011000111211211111111222211121212121221211221222221112122212122121222112111211222111111111111111111111", "positions_angstrom": [[7.698, 5.295, 10.562], [1.604, 3.578, 8.475], [8.888, 1.649, 9.604], [1.715, 2.006, 13.826], [8.753, 4.111, 10.363], [8.292, 9.686, 9.692], [7.706, 1.3, 14.385], [6.214, 4.797, 10.028], [4.672, 9.112, 10.583], [5.848, 6.997, 8.838], [1.526, 3.075, 6.942], [8.261, 9.441, 5.21], [7.103, 2.48, 13.399], [1.726, 1.472, 6.876], [0.188, 2.583, 11.352], [1.628, 9.265, 15.146], [8.939, 3.014, 5.857], [4.393, 4.19, 6.884], [9.164, 0.213, 7.334], [5.529, 4.785, 5.825], [4.795, 1.216, 10.108], [5.599, 0.946, 6.039], [9.341, 0.075, 5.716], [9.615, 0.067, 11.982], [7.541, 5.536, 7.395], [2.897, 3.779, 6.278], [6.033, 2.542, 16.69], [0.413, 10.182, 5.454], [8.28, 0.438, 8.654], [2.649, 10.043, 14.12], [4.138, 5.215, 8.116], [7.196, 8.347, 5.843], [3.954, 6.053, 10.535], [7.533, 5.87, 12.052], [0.223, 9.043, 10.155], [3.09, 1.11, 13.894], [1.56, 9.226, 9.284], [5.911, 2.139, 12.359], [1.435, 9.415, 7.694], [3.192, 10.084, 5.806], [8.231, 4.339, 5.153], [8.384, 2.537, 12.345], [5.116, 2.912, 7.58], [6.744, 0.899, 8.369], [8.27, 6.529, 9.63], [7.1, 5.345, 5.835], [7.702, 2.66, 6.88], [7.386, 6.855, 8.339], [2.536, 10.413, 9.798], [7.171, 6.848, 5.155], [9.162, 2.619, 10.882], [5.03, 5.72, 9.379], [4.55, 1.96, 11.52], [3.637, 3.236, 11.374], [4.177, 10.303, 9.617], [8.344, 7.022, 12.904], [9.317, 9.402, 10.951], [1.708, 10.411, 6.438], [7.702, 8.119, 7.372], [9.097, 1.572, 5.065], [1.3, 3.524, 14.55], [2.368, 3.92, 15.65], [4.488, 10.1, 8.035], [6.295, 1.896, 7.177], [2.37, 7.82, 9.415], [3.723, 0.798, 12.396], [5.653, 8.899, 5.86], [4.717, 10.113, 6.426], [10.487, 3.394, 6.368], [4.169, 1.77, 14.823], [2.633, 6.96, 10.73], [2.705, 7.727, 12.187], [4.696, 5.917, 23.935], [1.07, 5.898, 20.23], [10.239, 5.811, 18.339], [6.135, 9.42, 22.408], [10.324, 2.411, 18.658], [8.918, 2.354, 20.112], [1.191, 9.402, 20.311], [7.766, 0.55, 19.756], [2.291, 7.645, 19.668], [7.469, 7.433, 14.191], [3.532, 9.368, 19.524], [6.331, 5.946, 20.312], [2.254, 5.919, 23.884], [0.884, 2.419, 22.403], [9.946, 9.419, 23.935], [5.02, 0.67, 22.117], [3.594, 5.893, 19.946], [2.456, 0.64, 19.718], [5.848, 5.73, 16.34], [10.269, 7.669, 22.12], [7.176, 7.595, 16.2], [5.021, 7.668, 22.121], [1.481, 7.718, 14.687], [10.27, 4.17, 22.119], [7.595, 7.77, 19.855], [2.254, 2.419, 23.876], [3.722, 7.408, 17.986], [8.8, 4.167, 23.512], [6.137, 2.419, 22.413], [7.804, 4.154, 19.858], [9.946, 5.918, 23.934], [5.106, 5.917, 18.5], [6.504, 9.406, 20.398], [5.02, 4.168, 22.12], [2.296, 0.666, 21.921], [9.042, 3.963, 18.1], [0.885, 5.92, 22.409], [2.254, 9.422, 23.881], [3.548, 4.166, 23.509], [7.505, 2.422, 23.891], [7.548, 4.164, 21.928], [6.501, 7.492, 18.223], [2.514, 4.176, 19.732], [5.154, 2.345, 18.592], [7.548, 0.674, 21.928], [1.096, 2.45, 20.292], [7.547, 7.668, 21.927], [4.695, 9.418, 23.932], [3.548, 0.667, 23.506], [8.86, 9.295, 19.413], [6.134, 5.918, 22.41], [6.496, 4.276, 18.422], [3.549, 7.667, 23.51], [7.505, 9.422, 23.881], [1.029, 0.812, 18.29], [2.298, 4.17, 21.922], [8.867, 6.02, 19.77], [8.799, 7.668, 23.511], [9.948, 2.417, 23.932], [10.269, 0.668, 22.117], [0.749, 7.556, 18.218], [1.54, 4.605, 13.313], [4.695, 2.416, 23.935], [6.393, 2.442, 20.269], [3.988, 4.117, 18.045], [4.114, 9.375, 17.527], [7.505, 5.92, 23.883], [8.908, 1.027, 17.864], [8.739, 6.286, 16.85], [2.297, 7.668, 21.926], [0.885, 9.419, 22.407], [8.8, 0.668, 23.511], [7.093, 0.464, 16.38], [1.744, 3.797, 10.591], [3.598, 2.43, 20.006], [4.505, 3.777, 15.664], [1.023, 4.165, 18.308], [4.522, 8.994, 12.614], [0.245, 10.109, 15.245], [2.337, 9.338, 16.6], [8.363, 9.137, 16.524], [9.946, 1.218, 13.73], [1.161, 6.53, 13.144], [9.748, 6.385, 13.377], [10.263, 3.187, 14.91], [3.775, 0.875, 18.016], [5.661, 9.18, 16.226], [8.678, 8.197, 11.827], [6.73, 3.748, 14.317], [1.36, 5.998, 11.083], [7.629, 4.312, 16.357], [6.305, 0.577, 18.43], [10.26, 9.595, 17.627]]}, "structure_after_r2SCAN": {"cell_angstrom": [10.5, 10.5, 29.0], "elements": "Si O O O O O O O O O Si O Si O O Si Si Si O O O O Si O O O O O Si O O Si O O O Si Si O O O O O O O O Si O Si O O Si Si Si O Si Si Si Si O O Si O O Si O O O Si O O Si O O O Hf Hf Hf O O Hf Hf O O O O Hf O O O Hf O O Hf O O O Hf O O Hf Hf Hf O Hf O O O O Hf O Hf O O O Hf Hf O O O O Hf O Hf O Hf O O O O Hf O O O O O O O Hf O O O O Hf Hf Dy Dy O Dy O Sn O O O Dy Sn O O O O O O O Dy O Dy", "tags": "101111111000101100001001001001001111110001001000101111111000110011000111211211111111222211121212121221211221222221112122212122121222112111211222111111111111111111111", "positions_angstrom": [[7.75, 5.224, 10.488], [1.604, 3.578, 8.475], [8.935, 1.623, 9.577], [1.751, 1.876, 13.75], [8.842, 4.069, 10.33], [8.308, 9.673, 9.675], [7.837, 1.12, 14.284], [6.265, 4.738, 9.952], [4.762, 9.133, 10.545], [5.848, 6.997, 8.838], [1.526, 3.075, 6.942], [8.261, 9.441, 5.21], [7.206, 2.28, 13.285], [1.726, 1.472, 6.876], [0.299, 2.494, 11.271], [1.747, 9.054, 15.052], [8.939, 3.014, 5.857], [4.393, 4.19, 6.884], [9.164, 0.213, 7.334], [5.529, 4.785, 5.825], [4.698, 1.258, 10.031], [5.599, 0.946, 6.039], [9.341, 0.075, 5.716], [9.761, -0.081, 11.924], [7.541, 5.536, 7.395], [2.897, 3.779, 6.278], [6.175, 2.232, 16.52], [0.413, 10.182, 5.454], [8.28, 0.438, 8.654], [2.675, 9.89, 13.99], [4.138, 5.215, 8.116], [7.196, 8.347, 5.843], [4.012, 5.985, 10.54], [7.582, 5.746, 11.998], [0.233, 8.853, 10.089], [3.114, 0.965, 13.82], [1.579, 9.131, 9.254], [6.043, 1.87, 12.243], [1.435, 9.415, 7.694], [3.192, 10.084, 5.806], [8.231, 4.339, 5.153], [8.517, 2.426, 12.297], [5.116, 2.912, 7.58], [6.744, 0.899, 8.369], [8.297, 6.494, 9.604], [7.1, 5.345, 5.835], [7.702, 2.66, 6.88], [7.386, 6.855, 8.339], [2.527, 10.309, 9.842], [7.171, 6.848, 5.155], [9.266, 2.581, 10.827], [5.073, 5.686, 9.354], [4.608, 1.888, 11.507], [3.736, 3.201, 11.538], [4.16, 10.295, 9.596], [8.367, 6.934, 12.796], [9.354, 9.296, 10.876], [1.708, 10.411, 6.438], [7.702, 8.119, 7.372], [9.097, 1.572, 5.065], [1.337, 3.41, 14.426], [2.487, 3.882, 15.412], [4.488, 10.1, 8.035], [6.295, 1.896, 7.177], [2.445, 7.748, 9.334], [3.778, 0.696, 12.34], [5.653, 8.899, 5.86], [4.717, 10.113, 6.426], [10.487, 3.394, 6.368], [4.185, 1.563, 14.794], [2.691, 6.9, 10.654], [2.741, 7.692, 12.096], [4.807, 5.578, 23.736], [1.186, 5.547, 20.017], [10.355, 5.464, 18.108], [6.245, 9.081, 22.209], [10.429, 2.083, 18.465], [9.057, 2.032, 19.945], [1.283, 9.064, 20.045], [7.882, 0.239, 19.583], [2.414, 7.231, 19.461], [7.463, 7.304, 14.072], [3.54, 9.044, 19.475], [6.462, 5.616, 20.109], [2.365, 5.58, 23.685], [0.995, 2.08, 22.204], [10.057, 9.08, 23.736], [5.131, 0.331, 21.918], [3.712, 5.542, 19.768], [2.567, 0.396, 19.532], [5.985, 5.429, 16.224], [10.38, 7.33, 21.921], [7.286, 7.287, 16.066], [5.132, 7.329, 21.923], [1.619, 7.507, 14.599], [10.381, 3.831, 21.92], [7.737, 7.431, 19.679], [2.365, 2.08, 23.677], [3.845, 7.107, 17.872], [8.911, 3.828, 23.313], [6.248, 2.08, 22.214], [7.94, 3.824, 19.681], [10.057, 5.579, 23.736], [5.256, 5.581, 18.339], [6.595, 9.077, 20.17], [5.131, 3.828, 21.922], [2.406, 0.327, 21.722], [9.155, 3.629, 17.926], [0.996, 5.58, 22.21], [2.365, 9.083, 23.683], [3.659, 3.827, 23.31], [7.616, 2.082, 23.692], [7.659, 3.825, 21.729], [6.58, 7.211, 18.078], [2.624, 3.836, 19.532], [5.3, 2.039, 18.41], [7.658, 0.335, 21.729], [1.231, 2.112, 20.084], [7.658, 7.329, 21.728], [4.806, 9.079, 23.733], [3.659, 0.328, 23.308], [9.015, 8.98, 19.338], [6.245, 5.578, 22.212], [6.613, 3.932, 18.254], [3.66, 7.328, 23.311], [7.616, 9.083, 23.683], [1.154, 0.507, 18.085], [2.409, 3.831, 21.724], [8.992, 5.703, 19.548], [8.91, 7.329, 23.312], [10.059, 2.078, 23.733], [10.38, 0.329, 21.918], [0.874, 7.206, 18.017], [1.441, 4.458, 13.15], [4.806, 2.077, 23.736], [6.533, 2.097, 20.063], [4.109, 3.793, 17.841], [4.294, 9.038, 17.408], [7.616, 5.581, 23.685], [9.004, 0.69, 17.72], [8.842, 5.953, 16.67], [2.408, 7.329, 21.727], [0.996, 9.08, 22.208], [8.911, 0.329, 23.312], [7.236, 0.148, 16.21], [1.861, 3.736, 10.598], [3.74, 2.129, 19.821], [4.628, 3.58, 15.517], [1.146, 3.818, 18.096], [4.532, 8.918, 12.528], [0.357, 9.877, 15.202], [2.547, 9.071, 16.461], [8.48, 8.806, 16.449], [10.052, 1.031, 13.666], [1.192, 6.418, 13.029], [9.791, 6.377, 13.304], [10.332, 3.04, 14.9], [3.918, 0.507, 17.923], [5.778, 8.897, 16.076], [8.638, 8.134, 11.748], [6.761, 3.528, 14.192], [1.414, 5.934, 11.004], [7.763, 3.971, 16.189], [6.414, 0.248, 18.24], [10.382, 9.256, 17.505]]}, "notes_on_the_results": {"known_limit": "Where our DFT code holds a lanthanide's 4f shell in the core, it uses pslibrary's PAW files with an added f projector. That projector was set by agreement with VASP, so a repeat in VASP isn't wholly independent. "}, "run_times": ["melt and quench of 2 cells with the learned potential PET-MAD, 64 runs (165 atoms): 2,145 to 5,283 s each on 4 vCPUs (AMD EPYC, Intel Xeon).", "r²SCAN relaxation in our DFT code, 126 runs (165 atoms): 118 to 1,327 s each on 16 vCPUs (AMD EPYC, Intel Xeon).", "HSE06 single point in our DFT code, 4 runs (165 atoms): 868 to 1,175 s each on 16 vCPUs (AMD EPYC, Intel Xeon)."]}